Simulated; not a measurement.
{"formula": "Li5IrO4", "space_group": "C2/m", "property": "refractive index and optical absorption", "method": {"name": "r²SCAN by independent particles, moved to HSE06's gap, without excitons, local fields, phonons or spin–orbit coupling", "program": "dft", "known_error": "We have no test on magnets, and in our tests on 54 other crystals with direct gaps over 1.2 eV, it missed the refractive index measured below the gap by 3% on average."}, "notes": ["Spin–orbit coupling, which is left out, may change the gap and this spectrum.", "The onsets share the error of HSE06's gap. In our one test on a magnet of a 4d or 5d metal HSE06's gap was about 2 eV wider than the measured one, and in 44 magnetic insulators of 3d metals it missed by 0.7 eV on average.", "The remaining notes are on the crystal's structure and ground state.", "The magnetic orders were compared without spin–orbit coupling, which is strong on Ir, and can change which is lowest.", "r²SCAN can choose the wrong magnetic order, or give one to a crystal that really has none."], "caution": "Some of these results are doubtful; see the notes after them.", "values": {"refractive_index_at_long_wavelengths": 2.01, "electronic_permittivity": 4.06, "refractive_index_at_589_nm": 1.89, "refractive_index_at_589_nm_by_polarisation": {"at 6° from c": 1.79, "along b": 1.9, "nearly perpendicular to the bc plane": 2.0}, "birefringence_at_long_wavelengths": 0.272, "birefringence_at_589_nm": 0.215, "abbe_number": null, "onset_of_direct_absorption_at_1_per_μm_eV": 1.89, "onset_above_band_gap_eV": 0.23, "onset_of_direct_absorption_at_10_per_μm_eV": 1.9, "direct_absorption_at_589_nm_per_μm": 4.8, "efficiency_of_an_ideal_solar_cell_0.5_μm_thick_by_direct_absorption_percent": 16.9}, "structure": {"cell": {"a": 4.708, "b": 9.23, "c": 4.72, "beta": 103.87}, "sites": [["Li", "2a", 0, 0, 0], ["Li", "4g", 0, 0.2855, 0], ["Li", "4h", 0, 0.2026, 0.5], ["Ir", "2d", 0, 0.5, 0.5], ["O", "8j", 0.2426, 0.3536, 0.7481]], "relaxed_in": "r²SCAN", "starting_structure": "a calculated one, made by putting other elements into a structure from the Materials Project or the Crystallography Open Database and relaxing it with the learned potential PET-OMat"}, "ground_state": {"method": "r²SCAN", "program": "dft", "energy_above_hull_meV_per_atom": 28, "magnetic_order": "antiferromagnetic"}, "notes_on_the_results": {"notes": ["Every transition is moved up by 1.27 eV, which makes the least direct gap 1.89 eV, as in HSE06. The band gap in HSE06 is 1.66 eV, and without phonons nothing is absorbed between the two.", "The transition across r²SCAN's least direct gap is weak: its Kane energy 2|p|²/m is 0.01 eV, as a mean over polarisations. No transition at that point up to 3.0 eV higher has a mean Kane energy of 1 eV. But absorption is strong just above that gap, so the transition across the least direct gap doesn't describe the edge.", "Some polarisation reaches 1 per μm at 1.89 eV, and each has done so by 2.47 eV. But they don't all reach it at once until 3.04 eV.", "Up to 9 eV, the mean ε₂, smoothed by 0.1 eV, has peaks of 1.5 at 3.0 eV, 5.1 at 4.9 eV, 4.6 at 6.9 eV and 3.8 at 8.6 eV.", "Light of 589 nm lies above the direct gap, so the index there is the real part of a complex one, which we haven't tested and which can change fast with the wavelength. The mean index doesn't rise from 656 nm to 486, where it is 2.53 and 2.15, so it has no Abbe number.", "Sunlight (AM1.5G) offers 23.6 mA/cm² above the band gap of 1.66 eV, of which a film 500 nm thick on a mirror, with no reflection at its front, absorbs 13.6 by direct transitions. With only the radiative loss of a perfect absorber with that gap, a film's efficiency would be 16.9%. That is as uncertain as the absorption near the edge.", "The shift exceeds the gap that it corrects, so the strength of the absorption near the edge is uncertain. Where that absorption is strong, the index is uncertain too, even at long wavelengths. In a magnet one shift for all transitions is crude, and those within an ion's own shell, which colour many such crystals, are missing. If p, d or f levels of Ir form a band edge, spin–orbit coupling mixes them, which can brighten a weak or forbidden transition, though not one that parity forbids, and can shrink the spread between polarisations.", "HSE06 can hold up moments and open a false gap in a compound of a 4d or 5d metal that is really a metal, as many ruthenates and molybdates are.", "The remaining notes are on the crystal's structure and ground state.", "Without a U, the gap in r²SCAN of a compound with moments on an open d shell can be several times too narrow."]}, "run_times": {"this_property": ["HSE06 single point with band energies (20 atoms, 45 k-points, bands at 6 k-points, spin-polarised): 36 s on 16 vCPUs (Intel Xeon).", "r²SCAN single point with independent-particle optics (20 atoms, 216 k-points, 108-point k-mesh for the optics, 115 bands, k·p interpolation between the k-points, spin-polarised): 1.8 min on 16 vCPUs (Intel Xeon).", "r²SCAN single point with independent-particle optics (20 atoms, 216 k-points, 1 k-point for the optics, 35 empty bands, spin-polarised): 33 s on 16 vCPUs (Intel Xeon).", "Together these used 47 vCPU-minutes."]}}